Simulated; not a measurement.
{"formula": "LiSrAlF6", "space_group": "P-31c", "property": "relaxed structure and ground state", "method": {"name": "r²SCAN", "program": "VASP 6.6.1", "in_general": "The crystal is relaxed with density functional theory in VASP, a plane-wave PAW code, using r²SCAN, a meta-GGA functional, with spin. DFT starts from a learned potential's guess (PET-MAD or PET-OMat) where that lies near the starting structure, and from the starting structure too where the guess goes far. A few collinear magnetic orders are tried wherever a moment survives, and the relaxation keeps the starting symmetry unless such an order lowers it. All this is at 0 K, for perfectly ordered crystals, without zero-point energy, spin–orbit coupling, a Hubbard U or long-range dispersion forces. VASP gives the energies, forces and stresses, and our own optimiser moves the atoms and the cell, with the stress corrected for the finite cutoff."}, "values": {"volume_Å3_per_atom": 12.67, "density_g_per_cm3": 3.43, "formation_energy_eV_per_atom": -3.882, "cohesive_energy_eV_per_atom": 5.21, "band_gap_eV": 8.35, "least_direct_gap_eV": 8.38, "magnetic_order": "none"}, "structure": {"cell": {"a": 5.059, "c": 10.291}, "sites": [["Li", "2c", "1/3", "2/3", 0.25], ["Sr", "2b", 0, 0, 0], ["Al", "2d", "2/3", "1/3", 0.25], ["F", "12i", 0.0289, 0.3863, 0.6491]], "relaxed_in": "r²SCAN", "starting_structure": "a calculated one from the Materials Project", "before_relaxation": {"space_group": "P-31c", "cell": {"a": 5.04, "c": 10.247}, "sites": [["Li", "2c", "1/3", "2/3", 0.25], ["Sr", "2b", 0, 0, 0], ["Al", "2d", "2/3", "1/3", 0.25], ["F", "12i", 0.0279, 0.3861, 0.649]]}}, "notes_on_the_results": {"notes": ["Relaxed LiSrAlF₆: space group P-31c, 18 atoms in the primitive cell, 12.67 Å³ per atom, 3.43 g/cm³", "Neighbours: Li has 6 F at 2.00 Å [LiF₆ octahedron, angles 75 to 96°]. Sr has 6 F at 2.43 Å [SrF₆ octahedron, angles 84 to 96°]. Al has 6 F at 1.81 Å [AlF₆ octahedron, angles 85 to 95°]. F has 1 Al at 1.81 Å, 1 Li at 2.00 Å and 1 Sr at 2.43 Å. The shortest Li–Al distance is 2.92 Å, Li–Sr 3.89 Å and Sr–Al 3.89 Å.", "Formation energy: −3.882 eV per atom, from bcc Li (space group Im-3m), fcc Sr (space group Fm-3m, ferromagnetic in r²SCAN, unlike the real metal; the moments lower it by about 8 meV per atom), fcc Al (space group Fm-3m) and F₂ molecules.", "Magnetism: no moments survive from a start with parallel spins.", "Band gap (r²SCAN): 8.35 eV, indirect, from a point near k = (0.21, 0.21, 0.33) to Γ. The least direct gap is 8.38 eV, at Γ. Here k is in the reciprocal axes of the conventional cell."]}, "run_times": {"this_calculation": ["VASP, r²SCAN single point, 2 runs (18 atoms): 3.7 min (108 k-points) and 4.6 min (32 k-points, spin-polarised, light settings) on 4 vCPUs (AMD EPYC).", "The learned potential PET-OMat, finite-difference Hessian to precondition DFT's relaxation (18 atoms): 10 s on 4 vCPUs (AMD EPYC).", "VASP, r²SCAN relaxation (18 atoms, 32 k-points, 3 steps): 4.6 min on 16 vCPUs (AMD EPYC).", "VASP, r²SCAN single point with band energies (18 atoms, 48 k-points, bands at 81 k-points): 6.3 min on 16 vCPUs (AMD EPYC).", "Together these used 3.5 vCPU-hours."]}}